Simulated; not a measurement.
{"formula": "Rh4IrPd", "space_group": "P4/mmm", "property": "plasma frequency and Fermi velocity", "method": {"name": "r²SCAN", "program": "The DFT code and BoltzTraP2 26.3.1", "known_error": "In our tests on 28 metals, its plasma frequencies missed the measured ones by 13% in the median and were mostly too high, most of all in the magnets Fe and FeSn, at 1.7 and 2.6 times the measured."}, "notes": ["BoltzTraP2 interpolated the bands from 3996 irreducible k-points. The sums over the Fermi surface are at 300 K, without spin–orbit coupling. The plasma frequency is Drude's, unscreened. All electrons are taken to have one mean free path λ, which isn't calculated. Correlations that make electrons heavier are left out."], "values": {"plasma_frequency_eV": 7.64, "rms_fermi_velocity_1e5_m_per_s": 4.67, "resistivity_times_mean_free_path_1e-16_ohm_m2": 4.32, "lowest_plasma_frequency_eV": 7.01, "highest_plasma_frequency_eV": 7.94, "resistivity_times_mean_free_path_along_best_axis_1e-16_ohm_m2": 3.99, "resistivity_times_mean_free_path_along_worst_axis_1e-16_ohm_m2": 5.2}, "structure": {"cell": {"a": 2.702, "c": 11.499}, "sites": [["Rh", "2g", 0, 0, 0.3284], ["Rh", "2h", 0.5, 0.5, 0.1653], ["Ir", "1a", 0, 0, 0], ["Pd", "1d", 0.5, 0.5, 0.5]], "relaxed_in": "r²SCAN", "starting_structure": "a calculated one from the Alexandria database"}, "ground_state": {"method": "r²SCAN", "program": "dft", "energy_above_hull_meV_per_atom": 46, "magnetic_order": "none"}, "notes_on_the_results": {"notes": ["The plasma frequency is 7.94 eV in the ab plane and 7.01 along c, with a root mean square of 7.64. On their own k-mesh, these sums have 1.44 states per eV and atom at the Fermi level.", "The resistivity times λ is 3.99 × 10⁻¹⁶ Ω m² in the ab plane and 5.20 along c, with a harmonic mean of 4.32."]}, "run_times": {"this_property": ["r²SCAN single point with band energies, 6 runs (6 atoms, 512 k-points): from 13 s (bands at 98 k-points) to 26 s (bands at 320 k-points) on 4 vCPUs (AMD EPYC), summing to 2.1 min.", "r²SCAN single point with band energies, 7 runs (6 atoms, 512 k-points): from 9 s (bands at 588 k-points) to 14 s (bands at 734 k-points) on 16 vCPUs (AMD EPYC), summing to 82 s.", "BoltzTraP2, band interpolation and Boltzmann transport, 4 runs (6 atoms): from 12 s (14 bands, 98 irreducible k-points) to 26 s (15 bands, 1,467 irreducible k-points) on 4 vCPUs (AMD EPYC), summing to 72 s.", "BoltzTraP2, band interpolation and Boltzmann transport (6 atoms, 15 bands, 3,996 irreducible k-points): 1.9 min on 32 vCPUs (AMD EPYC).", "Together these used 96 vCPU-minutes."]}}